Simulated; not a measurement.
{"series": "Bi in conducting borides, oxides and phosphides, on a metal's site", "what_changes": "the host", "about": "These values are gathered from the members' own records, and the series may have further members that aren't given here. A pair of members is compared in the methods that have both. The methods disagree on it if two put it in opposite orders, each by more than any stated margin, and it's otherwise too close to tell if one is within that margin. Signs are counted likewise. A percentage is null where the mean size is within the margin. Agreement between methods doesn't show that they're right.", "quantities": [{"quantity": "the solution energy from the guest's element, with the replaced atom going to its own pure element, in eV", "methods_and_checks": [{"for": ["TiB₂ (Ti site)", "ZrB₂ (Zr site)", "NbB₂ (Nb site)", "MoP (Mo site)", "HfB₂ (Hf site)", "TaB₂ (Ta site)", "IrO₂ (Ir site)"], "about": "Calculated in the DFT code at 0 K, at r²SCAN's structures, which began from a learned potential's search. The other methods are single points. These solution energies haven't been checked against measurements."}, {"for": ["RuO₂ (Ru site)"], "about": "The other methods are single points. These solution energies haven't been checked against measurements."}], "members": [{"member": "TiB₂ (Ti site)", "note": "Its own record lists a doubt.", "r²SCAN": 11.11, "PBEsol": 10.62, "RPBE": 10.27, "optB86b-vdW": 10.51}, {"member": "ZrB₂ (Zr site)", "note": "Its own record lists a doubt.", "r²SCAN": 8.52, "PBEsol": 8.11, "RPBE": 7.99, "optB86b-vdW": 8.08}, {"member": "NbB₂ (Nb site)", "note": "Its own record lists a doubt.", "r²SCAN": 8.88, "PBEsol": 8.46, "RPBE": 8.3, "optB86b-vdW": 8.3}, {"member": "MoP (Mo site)", "r²SCAN": 6.19, "PBEsol": 5.98, "RPBE": 5.76, "optB86b-vdW": 5.79}, {"member": "RuO₂ (Ru site)"}, {"member": "HfB₂ (Hf site)", "note": "Its own record lists a doubt.", "r²SCAN": 9.25, "PBEsol": 8.73, "RPBE": 8.48, "optB86b-vdW": 8.66}, {"member": "TaB₂ (Ta site)", "note": "Its own record lists a doubt.", "r²SCAN": 8.94, "PBEsol": 8.43, "RPBE": 8.18, "optB86b-vdW": 8.26}, {"member": "IrO₂ (Ir site)", "r²SCAN": 0.95, "PBEsol": 0.82, "RPBE": 0.63, "optB86b-vdW": 0.78}]}, {"quantity": "the migration barrier of the guest and a vacancy as a pair, along the easiest direction, in eV", "methods_and_checks": [{"for": ["TiB₂ (Ti site)", "ZrB₂ (Zr site)", "NbB₂ (Nb site)", "MoP (Mo site)", "HfB₂ (Hf site)", "TaB₂ (Ta site)", "IrO₂ (Ir site)"], "about": "Calculated in the DFT code at 0 K, at r²SCAN's structures, which began from a learned potential's search. The other methods are single points. In compounds, activation energies were on average 51% off the measured ones, and 9 of 10 were too high. That misses our mark for the values."}, {"for": ["RuO₂ (Ru site)"], "about": "The other methods are single points. In compounds, activation energies were on average 51% off the measured ones, and 9 of 10 were too high. That misses our mark for the values."}], "members": [{"member": "TiB₂ (Ti site)", "note": "A host atom's hop limits the path, and atoms can take wrong sites well under its top. Cycles with two host atoms on wrong sites weren't tried, so the barrier is an upper bound. Its own record lists a doubt.", "r²SCAN": 5.58, "PBEsol": 5.74, "RPBE": 5.39, "optB86b-vdW": 5.55}, {"member": "ZrB₂ (Zr site)", "note": "A host atom's hop limits the path, and atoms can take wrong sites well under its top. Cycles with two host atoms on wrong sites weren't tried, so the barrier is an upper bound. Its own record lists a doubt.", "r²SCAN": 5.29, "PBEsol": 5.5, "RPBE": 5.25, "optB86b-vdW": 5.35}, {"member": "NbB₂ (Nb site)", "note": "Its own record lists a doubt.", "r²SCAN": 5.75, "PBEsol": 6.05, "RPBE": 5.64, "optB86b-vdW": 5.75}, {"member": "MoP (Mo site)", "note": "A host atom's hop limits the path, and atoms can take wrong sites well under its top. Cycles with two host atoms on wrong sites weren't tried, so the barrier is an upper bound. Its own record lists a doubt.", "r²SCAN": 3.94, "PBEsol": 4.12, "RPBE": 3.8, "optB86b-vdW": 3.95}, {"member": "RuO₂ (Ru site)"}, {"member": "HfB₂ (Hf site)", "note": "A host atom's hop limits the path, and atoms can take wrong sites well under its top. Cycles with two host atoms on wrong sites weren't tried, so the barrier is an upper bound. Its own record lists a doubt.", "r²SCAN": 5.83, "PBEsol": 5.99, "RPBE": 5.69, "optB86b-vdW": 5.81}, {"member": "TaB₂ (Ta site)", "note": "Its own record lists a doubt.", "r²SCAN": 5.86, "PBEsol": 6.16, "RPBE": 5.66, "optB86b-vdW": 5.8}, {"member": "IrO₂ (Ir site)", "note": "Its own record lists a doubt.", "r²SCAN": 4.73, "PBEsol": 4.64, "RPBE": 4.06, "optB86b-vdW": 4.48}]}, {"quantity": "the activation energy at a fixed concentration of vacancies, in eV", "methods_and_checks": [{"for": ["TiB₂ (Ti site)", "ZrB₂ (Zr site)", "NbB₂ (Nb site)", "MoP (Mo site)", "HfB₂ (Hf site)", "TaB₂ (Ta site)", "IrO₂ (Ir site)"], "about": "Calculated in the DFT code at 0 K, at r²SCAN's structures, which began from a learned potential's search. The other methods are single points. In compounds, activation energies were on average 51% off the measured ones, and 9 of 10 were too high. That misses our mark for the values."}, {"for": ["RuO₂ (Ru site)"], "about": "The other methods are single points. In compounds, activation energies were on average 51% off the measured ones, and 9 of 10 were too high. That misses our mark for the values."}], "members": [{"member": "TiB₂ (Ti site)", "note": "A host atom's hop limits the path, and atoms can take wrong sites well under its top. Cycles with two host atoms on wrong sites weren't tried, so the barrier is an upper bound. Its own record lists a doubt.", "r²SCAN": 4.74, "PBEsol": 4.92, "RPBE": 4.66, "optB86b-vdW": 4.77}, {"member": "ZrB₂ (Zr site)", "note": "A host atom's hop limits the path, and atoms can take wrong sites well under its top. Cycles with two host atoms on wrong sites weren't tried, so the barrier is an upper bound. Its own record lists a doubt.", "r²SCAN": 4.75, "PBEsol": 4.98, "RPBE": 4.76, "optB86b-vdW": 4.84}, {"member": "NbB₂ (Nb site)", "note": "Its own record lists a doubt.", "r²SCAN": 5.32, "PBEsol": 5.69, "RPBE": 5.28, "optB86b-vdW": 5.38}, {"member": "MoP (Mo site)", "note": "A host atom's hop limits the path, and atoms can take wrong sites well under its top. Cycles with two host atoms on wrong sites weren't tried, so the barrier is an upper bound. Its own record lists a doubt.", "r²SCAN": 3.42, "PBEsol": 3.64, "RPBE": 3.32, "optB86b-vdW": 3.48}, {"member": "RuO₂ (Ru site)"}, {"member": "HfB₂ (Hf site)", "note": "A host atom's hop limits the path, and atoms can take wrong sites well under its top. Cycles with two host atoms on wrong sites weren't tried, so the barrier is an upper bound. Its own record lists a doubt.", "r²SCAN": 5.32, "PBEsol": 5.51, "RPBE": 5.24, "optB86b-vdW": 5.34}, {"member": "TaB₂ (Ta site)", "note": "Its own record lists a doubt.", "r²SCAN": 5.45, "PBEsol": 5.82, "RPBE": 5.33, "optB86b-vdW": 5.46}, {"member": "IrO₂ (Ir site)", "note": "Its own record lists a doubt.", "r²SCAN": 4.18, "PBEsol": 4.02, "RPBE": 3.65, "optB86b-vdW": 3.85}]}, {"quantity": "the binding energy of the lowest pair of the guest and a vacancy, positive where they attract, in eV", "methods_and_checks": [{"for": ["TiB₂ (Ti site)", "ZrB₂ (Zr site)", "NbB₂ (Nb site)", "MoP (Mo site)", "HfB₂ (Hf site)", "TaB₂ (Ta site)", "IrO₂ (Ir site)"], "about": "Calculated in the DFT code at 0 K, at r²SCAN's structures, which began from a learned potential's search. The other methods are single points. In compounds, activation energies were on average 51% off the measured ones, and 9 of 10 were too high. That misses our mark for the values."}, {"for": ["RuO₂ (Ru site)"], "about": "The other methods are single points. In compounds, activation energies were on average 51% off the measured ones, and 9 of 10 were too high. That misses our mark for the values."}], "members": [{"member": "TiB₂ (Ti site)", "note": "A host atom's hop limits the path, and atoms can take wrong sites well under its top. Cycles with two host atoms on wrong sites weren't tried, so the barrier is an upper bound. Its own record lists a doubt.", "r²SCAN": 0.84, "PBEsol": 0.83, "RPBE": 0.74, "optB86b-vdW": 0.78}, {"member": "ZrB₂ (Zr site)", "note": "A host atom's hop limits the path, and atoms can take wrong sites well under its top. Cycles with two host atoms on wrong sites weren't tried, so the barrier is an upper bound. Its own record lists a doubt.", "r²SCAN": 0.54, "PBEsol": 0.52, "RPBE": 0.5, "optB86b-vdW": 0.51}, {"member": "NbB₂ (Nb site)", "note": "Its own record lists a doubt.", "r²SCAN": 0.43, "PBEsol": 0.36, "RPBE": 0.36, "optB86b-vdW": 0.36}, {"member": "MoP (Mo site)", "note": "A host atom's hop limits the path, and atoms can take wrong sites well under its top. Cycles with two host atoms on wrong sites weren't tried, so the barrier is an upper bound. Its own record lists a doubt.", "r²SCAN": 0.51, "PBEsol": 0.48, "RPBE": 0.48, "optB86b-vdW": 0.47}, {"member": "RuO₂ (Ru site)"}, {"member": "HfB₂ (Hf site)", "note": "A host atom's hop limits the path, and atoms can take wrong sites well under its top. Cycles with two host atoms on wrong sites weren't tried, so the barrier is an upper bound. Its own record lists a doubt.", "r²SCAN": 0.51, "PBEsol": 0.48, "RPBE": 0.45, "optB86b-vdW": 0.47}, {"member": "TaB₂ (Ta site)", "note": "Its own record lists a doubt.", "r²SCAN": 0.41, "PBEsol": 0.34, "RPBE": 0.33, "optB86b-vdW": 0.34}, {"member": "IrO₂ (Ir site)", "note": "Its own record lists a doubt.", "r²SCAN": 0.56, "PBEsol": 0.63, "RPBE": 0.41, "optB86b-vdW": 0.62}]}]}